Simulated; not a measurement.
{"formula": "Mn(C3H6O)2(SCN)2", "space_group": "P-1", "property": "electric field gradients and quadrupole couplings", "method": {"name": "r²SCAN+rVV10", "program": "dft", "known_error": "In our tests on 74 crystals, none a known magnet or with a U, 83 quadrupole couplings lay typically 10% from the measured ones, but small ones can be far off, and in four salts with nearly degenerate d orbitals Fe's Mössbauer splittings were mostly 1.6 to 3 times too large."}, "notes": ["The gradients are for atoms at rest. Vzz is the tensor's principal value of largest size. A coupling is the size of eQVzz/h, for the isotope's tabulated quadrupole moment Q (Stone, IAEA, INDC(NDS)-0833, 2021). A site's number counts its element's sites in the structure's order.", "The gradients are those of the magnetic state, whose order, uneven filling of the orbitals or slight distortion can give a site a gradient or an asymmetry that the structure's symmetry forbids. Where it makes a site's atoms differ, the largest is given. An NQR line leaves out the hyperfine field of that order, which would split it.", "Our tests had no ²H, and no ¹⁴N in a molecule. Where water or a CH₃, NH₃ or NH₄ group turns, a measured coupling is an average, and can be far smaller.", "The remaining notes are on the crystal's structure and ground state.", "Without a U, the gap in r²SCAN+rVV10 of a compound with moments on an open d shell can be several times too narrow.", "r²SCAN+rVV10 can choose the wrong magnetic order, or give one to a crystal that really has none."], "caution": "Some of these results are doubtful; see the notes after them.", "values": {"sites": {"N": {"Vzz_1e21_V_per_m2": -3.08, "asymmetry": 0.24, "isotope": "14N", "quadrupole_coupling_size_MHz": 1.52, "highest_NQR_line_MHz": 1.23}, "H1": {"Vzz_1e21_V_per_m2": 2.69, "asymmetry": 0.02, "isotope": "2H", "quadrupole_coupling_size_MHz": 0.186, "highest_NQR_line_MHz": 0.141}, "H2": {"Vzz_1e21_V_per_m2": 2.79, "asymmetry": 0.05, "isotope": "2H", "quadrupole_coupling_size_MHz": 0.193, "highest_NQR_line_MHz": 0.147}, "H3": {"Vzz_1e21_V_per_m2": 2.83, "asymmetry": 0.03, "isotope": "2H", "quadrupole_coupling_size_MHz": 0.195, "highest_NQR_line_MHz": 0.148}, "H4": {"Vzz_1e21_V_per_m2": 2.74, "asymmetry": 0.04, "isotope": "2H", "quadrupole_coupling_size_MHz": 0.189, "highest_NQR_line_MHz": 0.144}, "H5": {"Vzz_1e21_V_per_m2": 2.83, "asymmetry": 0.02, "isotope": "2H", "quadrupole_coupling_size_MHz": 0.196, "highest_NQR_line_MHz": 0.148}, "H6": {"Vzz_1e21_V_per_m2": 2.72, "asymmetry": 0.03, "isotope": "2H", "quadrupole_coupling_size_MHz": 0.188, "highest_NQR_line_MHz": 0.143}, "Mn": {"Vzz_1e21_V_per_m2": -8.13, "asymmetry": 0.4, "Vzz_axis": "towards a neighbouring N", "isotope": "55Mn", "quadrupole_coupling_size_MHz": 64.9, "highest_NQR_line_MHz": 18.9}, "C1": {"Vzz_1e21_V_per_m2": 0.68, "asymmetry": 0.72}, "C2": {"Vzz_1e21_V_per_m2": 6.04, "asymmetry": 0.31}, "C3": {"Vzz_1e21_V_per_m2": 0.7, "asymmetry": 0.98}, "C4": {"Vzz_1e21_V_per_m2": -3.28, "asymmetry": 0.03}, "O": {"Vzz_1e21_V_per_m2": -17.2, "asymmetry": 0.1, "isotope": "17O", "quadrupole_coupling_size_MHz": 10.7, "highest_NQR_line_MHz": 3.19}, "S": {"Vzz_1e21_V_per_m2": 20.7, "asymmetry": 0.18, "isotope": "33S", "quadrupole_coupling_size_MHz": 34.7, "highest_NQR_line_MHz": 17.4}}}, "structure": {"cell": {"a": 5.701, "b": 7.503, "c": 7.723, "alpha": 107.84, "beta": 99.12, "gamma": 97.59}, "sites": [["N", "2i", 0.2403, 0.9005, 0.8344], ["H", "2i", 0.0312, 0.5597, 0.7482], ["H", "2i", 0.1521, 0.6224, 0.4452], ["H", "2i", 0.1506, 0.3553, 0.6426], ["H", "2i", 0.3997, 0.5383, 0.1669], ["H", "2i", 0.4045, 0.7196, 0.0586], ["H", "2i", 0.4777, 0.7798, 0.3048], ["Mn", "1a", 0, 0, 0], ["C", "2i", -0.012, 0.4047, 0.6787], ["C", "2i", 0.1051, 0.6831, 0.1906], ["C", "2i", 0.3616, 0.6794, 0.1754], ["C", "2i", 0.4131, 0.8619, 0.778], ["O", "2i", 0.0291, 0.2474, 0.901], ["S", "2i", 0.3487, 0.1939, 0.3001]], "relaxed_in": "r²SCAN+rVV10", "starting_structure": "a measured one from the Crystallography Open Database"}, "ground_state": {"method": "r²SCAN+rVV10", "program": "dft", "energy_above_hull_meV_per_atom": 195, "magnetic_order": "antiferromagnetic"}, "notes_on_the_results": {"notes": ["By Löwdin's projections, Mn's d orbitals hold 5.23 electrons, and dxy + dx²−y² − (dxz + dyz)/2 − dz² is −0.02, with z along the axis of Vzz. These counts move charge from anions to cations, so they compare only between sites with like neighbours, and to about 0.03 electron. A positive imbalance makes Vzz more positive, but uneven p orbitals, which aren't counted, often outweigh it.", "Where the asymmetry is near 1, Vzz's sign and axis say little.", "The remaining notes are on the crystal's structure and ground state.", "Its volume ends 8% smaller than in the measured structure from which it began. The calculation leaves out thermal and zero-point expansion."]}, "run_times": {"this_property": ["r²SCAN+rVV10 single point with electric field gradients (54 atoms, 75 k-points, spin-polarised): 64 s on 16 vCPUs (AMD EPYC).", "r²SCAN+rVV10 single point (54 atoms, 75 k-points, spin-polarised): 75 s on 16 vCPUs (AMD EPYC).", "Together these used 37 vCPU-minutes."]}}